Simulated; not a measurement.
{"formula": "Li2MgMn3O8", "space_group": "P4_332", "property": "band gap", "method": {"name": "HSE06, without phonons or spin–orbit coupling", "program": "dft", "known_error": "In our tests on 44 magnetic insulators of 3d metals, HSE06 missed the measured gap, mostly an edge of absorption, by 0.7 eV on average, and was usually too wide."}, "notes": ["The least direct gap is taken within one spin.", "HSE06's band edges were sought on its k-mesh, at points where the ground state's bands lie at or near their edges, and where its own levels pointed to a narrower gap. So a place that symmetry doesn't fix is usually taken from those bands, and is only rough.", "Excitations within a partly filled d shell can absorb light far below this gap.", "Coordinates of k are in the reciprocal axes of the conventional cell.", "The remaining notes are on the crystal's structure and ground state.", "r²SCAN+U can choose the wrong magnetic order, or give one to a crystal that really has none."], "values": {"band_gap_eV": 3.81, "gap_type": "indirect", "valence_top_at": "M", "conduction_bottom_at": "near k = (0.07, 0, 0)", "least_direct_gap_eV": 3.95, "least_direct_gap_at": "near k = (0.07, 0, 0)", "sizes_of_the_largest_moments_within_atomic_spheres_μB": {"Mn": 2.64}}, "measured": ["Measured: ordered moment 3 μB (cation-ordered cubic spinel, powder, for Mn, 1.8 K, SQUID magnetisation isotherm up to 7 T)."], "structure": {"cell": {"a": 8.181}, "sites": [["Li", "8c", 0.5032, 0.5032, 0.5032], ["Mg", "4a", 0.125, 0.125, 0.125], ["Mn", "12d", 0.125, 0.6198, 0.6302], ["O", "8c", 0.366, 0.366, 0.366], ["O", "24e", 0.0988, 0.8741, 0.1073]], "relaxed_in": "r²SCAN+U (U = 1.7 eV on Mn)", "starting_structure": "a calculated one from the Materials Project"}, "ground_state": {"method": "r²SCAN+U", "program": "dft", "energy_above_hull_meV_per_atom": 0, "band_gap_eV": 2.59, "magnetic_order": "ferromagnetic"}, "notes_on_the_results": {"notes": ["Both edges belong to the majority spin."]}, "run_times": {"this_property": ["HSE06 single point with band energies (56 atoms, 3×3×3 k-mesh, bands at 4 k-points, spin-polarised): 2.0 min on 32 vCPUs (AMD EPYC)."]}}